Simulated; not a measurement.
{"material": "amorphous Ge₁₃Se₅₀Te₃₇", "nominal_atomic_percent": {"Ge": 13.0, "Se": 50.0, "Te": 37.0}, "how_its_cells_were_made": "A learned potential (a NEP) cooled 6 melts of about 100 atoms (starting temperature 1200 K) at 0.7 K/ps, under 0.3 GPa, and another, PET-MAD, annealed them. VASP, in r²SCAN+rVV10 without spin, then relaxed each glass's atoms and volume at 0 K. The melts were cooled under a load, which was chosen to bring six trial glasses near their measured densities. So fast a quench leaves more disorder than a real glass has, and the composition may really crystallise or unmix.", "cell": "Number 5 of 6. One cell's values scatter about the glass's.", "atoms_in_the_cell": {"Ge": 13, "Se": 50, "Te": 37}, "structure": {"method": "A learned potential's quench, last relaxed in r²SCAN+rVV10 by our DFT code.", "cubic_cell_side_angstrom": 14.902, "positions_angstrom": {"Ge": [[10.03, 14.53, 9.84], [13.97, 4.63, 6.8], [14.2, 11.65, 9.22], [8.63, 2.99, 6.9], [12.8, 10.37, 6.07], [14.54, 13.61, 6.44], [4.59, 12.77, 5.54], [5.09, 9.12, 6.81], [3.31, 12.94, 12.72], [2.16, 9.78, 10.42], [9.0, 5.75, 8.16], [11.54, 7.13, 5.97], [6.24, 8.22, 3.55]], "Se": [[13.67, 8.19, 6.04], [7.85, 5.11, 6.18], [6.69, 13.14, 4.49], [5.75, 9.96, 8.94], [10.1, 14.77, 7.4], [5.05, 1.61, 4.55], [3.74, 10.55, 5.46], [6.86, 9.94, 2.01], [9.23, 1.78, 4.88], [13.71, 11.87, 11.55], [0.9, 5.39, 5.45], [7.37, 6.37, 2.58], [0.1, 4.24, 3.55], [0.6, 10.8, 1.12], [10.43, 7.63, 8.0], [0.81, 9.5, 12.36], [2.98, 7.66, 0.04], [0.77, 9.96, 8.5], [9.33, 3.33, 12.52], [7.09, 1.29, 7.66], [0.02, 13.85, 8.74], [10.69, 5.37, 0.64], [10.54, 8.2, 4.09], [4.75, 13.56, 7.77], [4.37, 11.55, 14.31], [3.87, 7.8, 3.55], [5.16, 7.13, 14.15], [11.96, 4.87, 5.47], [3.9, 5.44, 3.62], [11.8, 0.92, 10.8], [7.45, 6.49, 9.79], [3.43, 3.99, 12.54], [3.15, 11.99, 10.55], [10.09, 3.68, 8.64], [11.7, 5.92, 11.48], [14.1, 2.36, 7.3], [2.16, 2.07, 11.91], [6.98, 14.36, 13.01], [10.65, 10.37, 4.98], [13.95, 7.26, 2.09], [14.23, 6.19, 8.6], [14.68, 11.59, 5.18], [3.41, 7.45, 7.26], [9.71, 12.45, 11.0], [1.31, 13.41, 13.96], [9.09, 0.24, 1.16], [1.32, 0.21, 5.65], [7.12, 8.54, 5.74], [10.79, 9.36, 0.63], [12.09, 11.15, 8.22]], "Te": [[4.58, 0.34, 12.28], [5.8, 12.25, 2.29], [2.65, 13.68, 3.97], [0.83, 4.47, 14.82], [13.63, 2.79, 14.2], [5.86, 3.54, 11.9], [2.9, 2.84, 0.78], [9.3, 8.77, 11.88], [8.99, 7.88, 14.53], [11.1, 12.65, 13.21], [6.81, 12.11, 8.14], [5.73, 4.63, 9.35], [13.18, 11.97, 1.1], [8.67, 3.96, 14.86], [6.56, 11.12, 13.08], [9.42, 12.7, 0.54], [5.33, 4.88, 1.61], [12.08, 0.66, 3.42], [11.9, 13.77, 5.83], [10.57, 1.03, 13.04], [14.14, 14.45, 2.08], [13.0, 8.17, 14.84], [7.17, 2.69, 3.62], [13.95, 4.96, 10.81], [14.62, 14.19, 12.18], [1.41, 7.11, 13.01], [4.03, 3.33, 6.2], [0.48, 9.21, 3.05], [3.65, 1.95, 8.57], [12.23, 3.47, 1.58], [1.52, 2.17, 3.14], [0.95, 2.45, 9.38], [3.42, 7.46, 9.81], [5.64, 8.68, 12.17], [7.7, 0.85, 10.09], [6.67, 0.72, 0.33], [12.0, 8.51, 11.62]]}}, "density": {"method": "The volume that VASP's r²SCAN+rVV10 gave after the learned potential's quench.", "known_error": "It was about 4% under the measured density in 32 chalcogenide glasses and films.", "g_per_cm3": 4.82}, "thermal_conductivity": {"method": "Calculated by the harmonic theory of Allen and Feldman, in r²SCAN+rVV10 without spin, by our plane-wave PAW DFT code. That relaxed the cell's atoms again at its volume, to 0.003 eV/Å, and found its force constants by perturbation theory, at 300 eV and Γ. They were interpolated to 4×4×4 wavevectors, with the long-ranged forces of the Born charges. A mode's diffusivity sums its couplings to the others by the heat flux, and we gave that sum's delta function a Gaussian's standard deviation of 0.3 meV, which is four spacings of the lower half of the modes. The modes have Bose–Einstein statistics, and the structure is frozen at every temperature. Anharmonicity, the long free paths of sound waves, any electrons' heat and a film's interfaces are left out.", "known_error": "It usually reads low, and it failed its check on changes. For about 35 chalcogenide glasses and films at room temperature, it gave a median of about 0.75 of the measured value, and 0.6 to 1.15 for eight in ten. Most bulk selenides read about 0.7, as did Ge₂Sb₂Te₅, the best-measured film, while one laboratory's films and two Te-rich glasses mostly read high. It followed the changes among bulk Ge–Ga–Se glasses, but among like tellurides it did worse than assuming none. Other temperatures are unchecked, and many such glasses soften or crystallise below 600 K.", "at_300_k_w_per_m_k": 0.119, "along_x_y_and_z_at_300_k_w_per_m_k": [0.105, 0.127, 0.125], "by_temperature_w_per_m_k": {"100 K": 0.112, "150 K": 0.116, "200 K": 0.118, "250 K": 0.119, "300 K": 0.119, "400 K": 0.12, "500 K": 0.12, "600 K": 0.12}}, "dielectric_response": {"method": "Perturbation theory in r²SCAN+rVV10 by our DFT code, on one shifted k-point, with the ions' part from the harmonic modes at Γ. One soft mode can dominate that part in a cell.", "known_error": "These weren't checked against measurements, and defect levels in a quenched cell's gap can inflate them. In 99 chalcogenide cells the electronic constant was a median 6% above that of a method in VASP, and the static one 9%. In this cell, the program warned that the k-points may be too few for this response.", "electronic_dielectric_constant": 10.4, "static_dielectric_constant": 20.7, "mean_born_charges_e": {"Ge": 2.49, "Se": -1.02, "Te": 0.51}}, "run_times": ["r²SCAN+rVV10 relaxation, perturbation theory with a field and Allen–Feldman sums in our DFT code (100 atoms): 2,917 s on 16 vCPUs (AMD EPYC)."]}